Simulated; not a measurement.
{"formula": "Rb3YAs2S8", "space_group": "P2_1", "property": "electric field gradients and quadrupole couplings", "method": {"name": "r²SCAN+rVV10", "program": "dft", "known_error": "In our tests on 74 crystals, 83 quadrupole couplings of various elements lay typically 10% from the measured ones, and within 25% four times in five, though small ones can be far off."}, "notes": ["The gradients are for atoms at rest. Vzz is the tensor's principal value of largest size. A coupling is the size of eQVzz/h, for the isotope's tabulated quadrupole moment Q (Stone, IAEA, INDC(NDS)-0833, 2021). A site's number counts its element's sites in the structure's order.", "The remaining notes are on the crystal's structure and ground state.", "The gap in r²SCAN+rVV10 is typically 20 to 30% too narrow, by our tests."], "caution": "Some of these results are doubtful; see the notes after them.", "values": {"sites": {"Rb1": {"Vzz_1e21_V_per_m2": 3.53, "asymmetry": 0.56, "isotope": "87Rb", "quadrupole_coupling_size_MHz": 11.4, "highest_NQR_line_MHz": 5.98}, "Rb2": {"Vzz_1e21_V_per_m2": 1.63, "asymmetry": 0.87, "isotope": "87Rb", "quadrupole_coupling_size_MHz": 5.26, "highest_NQR_line_MHz": 2.94}, "Rb3": {"Vzz_1e21_V_per_m2": -3.25, "asymmetry": 0.34, "isotope": "87Rb", "quadrupole_coupling_size_MHz": 10.5, "highest_NQR_line_MHz": 5.34}, "Y": {"Vzz_1e21_V_per_m2": -5.23, "asymmetry": 0.33}, "As1": {"Vzz_1e21_V_per_m2": -3.27, "asymmetry": 0.81, "Vzz_axis": "at 26° to its shortest bond (to S)", "isotope": "75As", "quadrupole_coupling_size_MHz": 24.6, "highest_NQR_line_MHz": 13.6}, "As2": {"Vzz_1e21_V_per_m2": 2.43, "asymmetry": 0.94, "Vzz_axis": "at 74° to its shortest bond (to S)", "isotope": "75As", "quadrupole_coupling_size_MHz": 18.2, "highest_NQR_line_MHz": 10.4}, "S1": {"Vzz_1e21_V_per_m2": 22.6, "asymmetry": 0.02, "isotope": "33S", "quadrupole_coupling_size_MHz": 37.9, "highest_NQR_line_MHz": 19.0}, "S2": {"Vzz_1e21_V_per_m2": 19.5, "asymmetry": 0.2, "isotope": "33S", "quadrupole_coupling_size_MHz": 32.8, "highest_NQR_line_MHz": 16.5}, "S3": {"Vzz_1e21_V_per_m2": 19.7, "asymmetry": 0.29, "isotope": "33S", "quadrupole_coupling_size_MHz": 33.1, "highest_NQR_line_MHz": 16.8}, "S4": {"Vzz_1e21_V_per_m2": 20.5, "asymmetry": 0.22, "isotope": "33S", "quadrupole_coupling_size_MHz": 34.3, "highest_NQR_line_MHz": 17.3}, "S5": {"Vzz_1e21_V_per_m2": 21.9, "asymmetry": 0.05, "isotope": "33S", "quadrupole_coupling_size_MHz": 36.7, "highest_NQR_line_MHz": 18.4}, "S6": {"Vzz_1e21_V_per_m2": 21.3, "asymmetry": 0.15, "isotope": "33S", "quadrupole_coupling_size_MHz": 35.7, "highest_NQR_line_MHz": 17.9}, "S7": {"Vzz_1e21_V_per_m2": 22.3, "asymmetry": 0.24, "isotope": "33S", "quadrupole_coupling_size_MHz": 37.5, "highest_NQR_line_MHz": 18.9}, "S8": {"Vzz_1e21_V_per_m2": 19.4, "asymmetry": 0.2, "isotope": "33S", "quadrupole_coupling_size_MHz": 32.5, "highest_NQR_line_MHz": 16.4}}}, "structure": {"cell": {"a": 9.351, "b": 6.804, "c": 12.065, "beta": 90.52}, "sites": [["Rb", "2a", 0.0898, 0, 0.1573], ["Rb", "2a", 0.1229, 0.4984, 0.3911], ["Rb", "2a", 0.3584, 0.5006, 0.9319], ["Y", "2a", 0.3901, 0.0176, 0.6392], ["As", "2a", 0.1466, -0.0011, 0.8341], ["As", "2a", 0.4059, 0.9822, 0.3476], ["S", "2a", 0.0662, 0.4932, 0.1034], ["S", "2a", 0.1786, 0.2543, 0.7261], ["S", "2a", 0.1829, 0.7567, 0.7176], ["S", "2a", 0.2143, 0.992, 0.4489], ["S", "2a", 0.3161, -0.0022, 0.9547], ["S", "2a", 0.4013, 0.7298, 0.2395], ["S", "2a", 0.4203, 0.2503, 0.2531], ["S", "2a", 0.4224, 0.4186, 0.5338]], "relaxed_in": "r²SCAN+rVV10", "starting_structure": "a guess, made by putting other elements into another crystal's structure, and relaxing or resizing it with learned potentials"}, "ground_state": {"method": "r²SCAN+rVV10", "program": "dft", "energy_above_hull_meV_per_atom": 0, "magnetic_order": "none"}, "notes_on_the_results": {"notes": ["By Löwdin's projections, As1's p orbital along the axis of Vzz holds 0.93 electrons, and the two across it 0.93 each on average; As2's p orbital along the axis of Vzz holds 0.91 electrons, and the two across it 0.92 each on average. These counts move charge from anions to cations, so they compare only between sites with like neighbours, and to about 0.03 electron. In our tests an imbalance of under 0.2 electron followed the gradient poorly.", "Where the asymmetry is near 1, Vzz's sign and axis say little."]}, "run_times": {"this_property": ["r²SCAN+rVV10 single point with electric field gradients (28 atoms, 48 k-points): 33 s on 16 vCPUs (Intel Xeon).", "r²SCAN+rVV10 single point (28 atoms, 48 k-points): 47 s on 16 vCPUs (Intel Xeon).", "Together these used 21 vCPU-minutes."]}}